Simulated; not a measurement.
{"formula": "Mg6Ga3Sn", "space_group": "P2_1/c", "property": "Mössbauer parameters", "of": {"nucleus": "119Sn"}, "method": {"name": "r²SCAN", "program": "dft", "known_error": "In our tests its isomer shifts missed 27 measured ones by 0.12 mm/s on average, and its splittings were typically a quarter off, and too large for tin(II)."}, "notes": ["The parameters are for atoms at rest. Velocities are for the γ ray of 23.87 keV. The splitting has the sign of eQVzz, for the excited level's tabulated quadrupole moment Q of −132 mb (Stone, IAEA, INDC(NDS)-0833, 2021).", "The isomer shift is against CaSnO₃ or SnO₂, from the density at the nucleus by a straight line that is fitted to the measured shifts of 27 sites. How well it ranks similar crystals hasn't been tested.", "Spin–orbit coupling is left out, which can move the gradients at and beside Sn. In our tests it moved some heavy elements' by next to nothing, and Bi's in Bi₂Se₃ by over half."], "caution": "The crystal's structure or ground state is in some doubt; see the notes after the results.", "values": {"sites": {"Sn": {"isomer_shift_mm_per_s": 2.04, "quadrupole_splitting_mm_per_s": -1.44, "Vzz_1e21_V_per_m2": 17.2, "asymmetry": 0.29, "Vzz_axis": "towards a neighbouring Ga"}}}, "structure": {"cell": {"a": 8.241, "b": 5.748, "c": 12.083, "beta": 131.83}, "sites": [["Mg", "4e", 0.0924, 0.2599, 0.7411], ["Mg", "4e", 0.213, 0.0966, 0.5488], ["Mg", "4e", 0.4042, 0.5923, 0.5961], ["Ga", "2a", 0, 0, 0], ["Ga", "4e", 0.2302, 0.7012, 0.2372], ["Sn", "2d", 0.5, 0, 0.5]], "relaxed_in": "r²SCAN", "starting_structure": "a calculated one from the Alexandria database"}, "ground_state": {"method": "r²SCAN", "program": "dft", "energy_above_hull_meV_per_atom": 122, "magnetic_order": "none"}, "notes_on_the_results": {"notes": ["By Löwdin's projections, Sn's valence shell holds 1.62 s and 3.80 p electrons, of which the p orbital along the axis of Vzz holds 0.94 electrons, and the two across it 1.43 each on average. These counts move charge from anions to cations, so they compare only between sites with like neighbours, and to about 0.03 electron. In our tests such counts followed large changes of a gradient, but not always those of about 10%. In a few test crystals an s electron was worth about +3.6 mm/s of shift, and a p electron −0.4.", "The remaining notes are on the crystal's structure and ground state.", "The crystal's relaxation moved far from the starting structure."]}, "run_times": {"this_property": ["r²SCAN single point with electric field gradients, 2 runs (20 atoms): 11 s (210 k-points) and 1.7 min (448 k-points) on 16 vCPUs.", "r²SCAN single point (20 atoms, 216 k-points): 44 s on 16 vCPUs (Intel Xeon).", "Together these used 42 vCPU-minutes."]}}